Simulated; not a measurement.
{"material": "amorphous P₁₀Te₆₄Se₂₆", "nominal_atomic_percent": {"P": 10.0, "Se": 26.0, "Te": 64.0}, "how_its_cells_were_made": "A learned potential (a NEP) cooled 6 melts of about 100 atoms (starting temperature 1200 K) at 0.7 K/ps, under 0.3 GPa, and another, PET-MAD, annealed them. VASP, in r²SCAN+rVV10 without spin, then relaxed each glass's atoms and volume at 0 K. The melts were cooled under a load, which was chosen to bring six trial glasses near their measured densities. So fast a quench leaves more disorder than a real glass has, and the composition may really crystallise or unmix.", "cell": "Number 1 of 6. One cell's values scatter about the glass's.", "atoms_in_the_cell": {"P": 10, "Se": 26, "Te": 64}, "structure": {"method": "A learned potential's quench, last relaxed in r²SCAN+rVV10 by our DFT code.", "cubic_cell_side_angstrom": 15.06, "positions_angstrom": {"P": [[3.8, 12.47, 6.55], [0.03, 9.75, 9.93], [6.14, 3.1, 6.28], [8.32, 4.5, 4.1], [7.29, 10.62, 2.94], [2.01, 13.17, 4.13], [8.73, 2.42, 4.83], [2.63, 6.29, 5.51], [13.38, 4.02, 8.81], [3.95, 14.34, 7.7]], "Se": [[11.71, 5.13, 7.73], [12.95, 7.56, 2.62], [1.0, 5.66, 7.0], [5.91, 10.51, 12.42], [2.08, 8.84, 9.65], [9.34, 10.34, 3.96], [2.68, 8.52, 6.0], [6.16, 14.56, 7.67], [10.59, 6.99, 10.85], [7.61, 4.18, 2.04], [1.48, 11.54, 2.77], [11.04, 14.75, 2.59], [5.67, 4.28, 10.26], [6.45, 5.14, 5.36], [1.48, 12.45, 6.19], [8.3, 2.73, 7.06], [14.95, 10.28, 12.13], [12.7, 1.88, 9.06], [1.44, 6.05, 3.55], [4.24, 13.36, 4.44], [14.8, 11.43, 8.63], [0.94, 5.11, 11.04], [12.34, 13.41, 8.05], [9.99, 5.75, 4.51], [13.61, 8.11, 9.54], [6.59, 1.66, 4.51]], "Te": [[3.34, 2.45, 7.86], [12.22, 2.08, 4.93], [7.59, 13.24, 14.68], [13.03, 9.39, 0.75], [10.75, 12.22, 1.88], [7.36, 0.93, 10.62], [0.8, 0.49, 3.29], [4.37, 9.27, 0.82], [15.04, 8.14, 3.94], [12.6, 12.42, 14.15], [13.45, 4.76, 11.2], [3.53, 5.13, 0.98], [5.59, 8.01, 13.05], [7.77, 9.78, 0.65], [1.55, 9.01, 0.57], [1.58, 1.97, 10.0], [9.72, 5.15, 9.31], [7.09, 7.03, 10.74], [14.37, 7.7, 6.99], [12.17, 4.02, 2.88], [14.82, 1.85, 5.6], [7.72, 13.36, 11.32], [3.4, 11.86, 13.92], [1.66, 14.94, 13.06], [1.22, 6.32, 14.91], [7.3, 13.17, 2.39], [1.36, 13.23, 0.27], [3.74, 5.06, 8.74], [3.1, 2.01, 3.49], [9.24, 1.16, 1.68], [11.64, 5.46, 14.6], [10.28, 14.92, 7.63], [10.07, 2.11, 14.13], [0.74, 14.48, 9.32], [13.53, 12.11, 2.59], [6.16, 10.72, 9.76], [11.2, 1.66, 11.24], [9.14, 13.47, 5.67], [14.18, 12.81, 11.85], [2.53, 2.05, 14.64], [13.73, 0.98, 12.38], [5.31, 8.24, 8.88], [12.48, 10.32, 5.3], [1.83, 7.38, 11.77], [5.13, 14.1, 13.72], [7.45, 2.21, 13.12], [7.14, 11.98, 6.91], [10.98, 9.5, 7.44], [13.26, 7.5, 13.67], [4.18, 3.21, 12.26], [10.61, 10.98, 12.79], [4.94, 7.49, 2.92], [8.41, 9.3, 6.25], [3.17, 13.22, 9.82], [13.11, 13.05, 5.55], [9.2, 6.57, 13.95], [4.34, 0.72, 1.27], [4.88, 9.46, 4.81], [10.33, 12.59, 10.6], [7.91, 6.97, 1.31], [9.0, 9.05, 10.33], [14.2, 2.91, 1.31], [13.14, 0.58, 0.01], [5.52, 4.9, 14.12]]}}, "density": {"method": "The volume that VASP's r²SCAN+rVV10 gave after the learned potential's quench.", "known_error": "It was about 4% under the measured density in 32 chalcogenide glasses and films.", "g_per_cm3": 5.12}, "thermal_conductivity": {"method": "Calculated by the harmonic theory of Allen and Feldman, in r²SCAN+rVV10 without spin, by our plane-wave PAW DFT code. That relaxed the cell's atoms again at its volume, to 0.003 eV/Å, and found its force constants by perturbation theory, at 300 eV and Γ. They were interpolated to 4×4×4 wavevectors, with the long-ranged forces of the Born charges. A mode's diffusivity sums its couplings to the others by the heat flux, and we gave that sum's delta function a Gaussian's standard deviation of 0.28 meV, which is four spacings of the lower half of the modes. The modes have Bose–Einstein statistics, and the structure is frozen at every temperature. Anharmonicity, the long free paths of sound waves, any electrons' heat and a film's interfaces are left out.", "known_error": "It usually reads low, and it failed its check on changes. For about 35 chalcogenide glasses and films at room temperature, it gave a median of about 0.75 of the measured value, and 0.6 to 1.15 for eight in ten. Most bulk selenides read about 0.7, as did Ge₂Sb₂Te₅, the best-measured film, while one laboratory's films and two Te-rich glasses mostly read high. It followed the changes among bulk Ge–Ga–Se glasses, but among like tellurides it did worse than assuming none. Other temperatures are unchecked, and many such glasses soften or crystallise below 600 K.", "cautions": ["Some of these results are doubtful; see the notes after them."], "at_300_k_w_per_m_k": 0.133, "along_x_y_and_z_at_300_k_w_per_m_k": [0.139, 0.123, 0.136], "by_temperature_w_per_m_k": {"100 K": 0.126, "150 K": 0.13, "200 K": 0.132, "250 K": 0.132, "300 K": 0.133, "400 K": 0.133, "500 K": 0.133, "600 K": 0.134}, "notes_on_the_results": {"cautions": ["In this cell, some interpolated modes away from Γ are imaginary, and are left out."]}}, "dielectric_response": {"method": "Perturbation theory in r²SCAN+rVV10 by our DFT code, on one shifted k-point, with the ions' part from the harmonic modes at Γ. One soft mode can dominate that part in a cell.", "known_error": "These weren't checked against measurements, and defect levels in a quenched cell's gap can inflate them. In 99 chalcogenide cells the electronic constant was a median 6% above that of a method in VASP, and the static one 9%. In this cell, the program warned that the k-points may be too few for this response.", "electronic_dielectric_constant": 15.7, "static_dielectric_constant": 36.3, "mean_born_charges_e": {"P": 1.38, "Se": -1.31, "Te": 0.32}}, "run_times": ["r²SCAN+rVV10 relaxation, perturbation theory with a field and Allen–Feldman sums in our DFT code (100 atoms): 3,061 s on 16 vCPUs (AMD EPYC)."]}